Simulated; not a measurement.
{"formula": "Co4RhS8", "space_group": "C2/m", "property": "relaxed structure and formation energy", "method": {"name": "r²SCAN", "program": "dft", "known_error": "On compounds other than oxides and halides in our tests, it missed measured formation enthalpies by 0.06 eV per atom and volumes by 1.6% on average. Its competing phases and elements may have used any of our builds. Put on one zero, their energies agreed within 0.13 meV per atom in nine of ten, but about one magnetic run in fifty ended in another state."}, "notes": ["A learned potential took the relaxation's first steps, and DFT finished it. No distortion of lower symmetry was looked for, except any that an order of spins or orbitals brings, so the crystal may be unstable against one.", "The hull is built from a list of measured and predicted phases of these elements, in the same method. Most of those were relaxed by a learned potential and then loosely by DFT, which in a few left the potential's cell as it was.", "In our tests the cohesive energies of 22 transition metals missed by 0.4 eV per atom on average, and a compound carries its elements' errors in proportion.", "The states at the Fermi level are averaged over about 0.1 eV.", "A label such as Co1 counts that element's sites, in the structure's order.", "The formation energy is relative to ferromagnetic fcc Co (lower in r²SCAN than its usual form), fcc Rh and orthorhombic S₈.", "Our list of phases has no other structure of this formula, so none was compared."], "values": {"formation_energy_eV_per_atom": -0.461, "energy_above_hull_meV_per_atom": 70, "cohesive_energy_eV_per_atom": 4.15, "band_gap_eV": 0.0, "states_at_fermi_level_per_eV_per_atom": 0.63, "unenhanced_sommerfeld_coefficient_mJ_per_K2_per_mol_of_atoms": 1.48, "density_g_per_cm3": 4.93, "volume_Å3_per_atom": 15.41, "magnetic_order": "none", "dimensions_of_bonding": 3, "is_polar": false, "nearest_neighbours_Å": {"Co–S": 2.17, "Rh–S": 2.38}, "neighbours": {"Co1": "6 S (2 at 2.20, 2 at 2.26 and 2 at 2.31 Å) [CoS₆ octahedron, angles 79 to 96°]", "Co2": "6 S at 2.17 to 2.32 Å and 1 Rh at 2.82 Å [CoS₆ octahedron, angles 82 to 102°]", "Rh": "6 S (4 at 2.38 and 2 at 2.39 Å) and 2 Co at 2.82 Å [RhS₆ octahedron, angles 85 to 95°]", "S1": "3 Co (2 at 2.31 and 1 at 2.32 Å) and 1 Rh at 2.39 Å", "S2": "3 Co (1 at 2.17 and 2 at 2.20 Å)", "S3": "3 Co (1 at 2.22, 1 at 2.26 and 1 at 2.29 Å) and 1 Rh at 2.38 Å"}, "shortest_distances_of_other_pairs_Å": {"Co–Co": 3.08}, "lowest_mixture_of_other_formulas": [{"formula": "Co3S4", "space_group": "Fd-3m", "share_of_atoms": 0.538, "formation_energy_eV_per_atom": -0.541, "structure_is_from": "the Materials Project"}, {"formula": "Co3RhS8", "space_group": "R-3", "share_of_atoms": 0.308, "formation_energy_eV_per_atom": -0.496, "structure_is_from": "our own calculations"}, {"formula": "RhS2", "space_group": "Pnma", "share_of_atoms": 0.154, "formation_energy_eV_per_atom": -0.568, "structure_is_by_analogy": true}], "energy_above_that_mixture_meV_per_atom": 70}, "structure": {"cell": {"a": 10.488, "b": 6.642, "c": 7.713, "beta": 131.79}, "sites": [["Co", "4g", 0, 0.2684, 0], ["Co", "4i", 0.2736, 0, 0.5089], ["Rh", "2c", 0, 0, 0.5], ["S", "4i", 0.0148, 0, 0.8232], ["S", "4i", 0.4619, 0, 0.166], ["S", "8j", 0.2225, 0.2407, 0.6693]], "relaxed_in": "r²SCAN", "before_relaxation": {"source": "a calculated one from the Alexandria database", "space_group": "C2/m", "cell": {"a": 10.334, "b": 6.73, "c": 7.717, "beta": 131.15}, "sites": [["Co", "4g", 0, 0.2667, 0], ["Co", "4i", 0.2712, 0, 0.5098], ["Rh", "2c", 0, 0, 0.5], ["S", "4i", 0.0178, 0, 0.8276], ["S", "4i", 0.4627, 0, 0.1643], ["S", "8j", 0.2233, 0.2441, 0.6698]]}}, "notes_on_the_results": {"notes": ["Through its 6 S, Co1 shares edges with 6 Co, and corners with 4 Rh. Through its 6 S, Co2 shares a face with 1 Rh, edges with 6 Co, and corners with 2 Rh. Through its 6 S, Rh shares faces with 2 Co, and corners with 12 Co.", "No lower state came from starting with parallel or opposed spins. The first, coarse run had moments, which died in the relaxation."]}, "run_times": {"relaxation_and_ground_state": ["The learned potential PET-OMat, first guess at the structure, which DFT may not use (13 atoms): 10 s on 4 vCPUs (AMD EPYC).", "r²SCAN single point, 4 runs (13 atoms): from 15 s (180 k-points, light settings) to 18 s (45 k-points, spin-polarised) on 4 vCPUs (AMD EPYC), summing to 65 s.", "r²SCAN single point, 23 runs: from 10 s (13 atoms, 180 k-points, spin-polarised, light settings) to 43 s (26 atoms, 75 k-points, spin-polarised, light settings) on 16 vCPUs, summing to 8.0 min.", "r²SCAN relaxation, 2 runs (13 atoms, 192 k-points, spin-polarised): 45 s (11 steps) and 58 s (15 steps) on 16 vCPUs (AMD EPYC).", "r²SCAN single point with band energies (13 atoms, 245 k-points, bands at 334 k-points): 20 s on 16 vCPUs (AMD EPYC).", "Together these used 2.8 vCPU-hours."]}}